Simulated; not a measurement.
{"formula": "CsKFe2Br8", "space_group": "P-1", "property": "refractive index and optical absorption", "method": {"name": "r²SCAN+U+rVV10 by independent particles, moved to HSE06's gap, without excitons, local fields, phonons or spin–orbit coupling", "program": "dft", "known_error": "We have no test on magnets, and in our tests on 54 other crystals with direct gaps over 1.2 eV, it missed the refractive index measured below the gap by 3% on average."}, "notes": ["In a magnet one shift for all transitions is crude, and those within an ion's own shell, which colour many such crystals, are missing.", "The onsets share the error of HSE06's gap. In our tests on 44 magnetic insulators of 3d metals, HSE06 missed the measured gap, mostly an edge of absorption, by 0.7 eV on average, and was usually too wide.", "The remaining notes are on the crystal's structure and ground state.", "In our tests on five chlorides and bromides, the gap in r²SCAN with a U was up to 1.5 eV too narrow.", "r²SCAN+U+rVV10 can choose the wrong magnetic order, or give one to a crystal that really has none."], "structure": {"cell": {"a": 6.354, "b": 6.559, "c": 11.255, "alpha": 88.41, "beta": 86.96, "gamma": 71.72}, "sites": [["Cs", "1a", 0, 0, 0], ["K", "1b", 0, 0, 0.5], ["Fe", "2i", 0.4758, 0.4218, 0.2615], ["Br", "2i", 0.139, 0.6332, 0.7391], ["Br", "2i", 0.2896, 0.7942, 0.2607], ["Br", "2i", 0.3813, 0.2708, 0.4397], ["Br", "2i", 0.4068, 0.2732, 0.085]], "relaxed_in": "r²SCAN+U+rVV10 (U = 2.5 eV on Fe)", "starting_structure": "a calculated one from the Alexandria database"}, "values": {"refractive_index_at_long_wavelengths": 1.81, "electronic_permittivity": 3.28, "refractive_index_at_589_nm": 1.91, "refractive_index_at_589_nm_by_polarisation": {"at 33° from b": 1.89, "at 51° from a": 1.91, "at 27° from c": 1.93}, "birefringence_at_long_wavelengths": 0.033, "birefringence_at_589_nm": 0.043, "abbe_number": 8.2, "onset_of_direct_absorption_at_1_per_μm_eV": 3.07, "onset_above_band_gap_eV": 0.03, "onset_of_direct_absorption_at_10_per_μm_eV": 3.17, "direct_absorption_at_589_nm_per_μm": 0, "efficiency_of_an_ideal_solar_cell_0.5_μm_thick_by_direct_absorption_percent": 3.9}, "ground_state": {"method": "r²SCAN+U+rVV10", "program": "dft", "energy_above_hull_meV_per_atom": 36, "magnetic_order": "antiferromagnetic"}, "notes_on_the_results": {"notes": ["Every transition is moved up by 0.73 eV, which makes the least direct gap 3.04 eV, as in HSE06. That is also its band gap.", "The transition across r²SCAN+U+rVV10's least direct gap is weak: its Kane energy 2|p|²/m is 0.10 eV, as a mean over polarisations. That is summed over the 4 transitions within about 0.03 eV of the lowest. The first transition at that point whose mean Kane energy is 1 eV or more lies 2.33 eV higher.", "The polarisations' onsets lie close together: their spread, from where one reaches 1 per μm to where all do, is 0.03 eV.", "Up to 10 eV, the mean ε₂, smoothed by 0.1 eV, has peaks of 3.5 at 3.4 eV, 1.8 at 5.4 eV, 2.6 at 6.3 eV and 3.8 at 9.6 eV.", "Sunlight (AM1.5G) offers 1.6 mA/cm² above the band gap of 3.04 eV, of which a film 500 nm thick on a mirror, with no reflection at its front, absorbs 1.5. With only the radiative loss of a perfect absorber with that gap, a film's efficiency would be 3.9%.", "The remaining notes are on the crystal's structure and ground state.", "The crystal's relaxation began in space group C2/m with 12 atoms in the primitive cell, and didn't keep that symmetry."]}, "run_times": {"this_property": ["HSE06 single point with band energies (24 atoms, 8 k-points, bands at 5 k-points, spin-polarised): 59 s on 32 vCPUs (Intel Xeon).", "r²SCAN+U+rVV10 single point with independent-particle optics (24 atoms, 64 k-points, 276 bands, k·p interpolation between the k-points, spin-polarised): 3.8 min on 16 vCPUs (Intel Xeon).", "r²SCAN+U+rVV10 single point with independent-particle optics (24 atoms, 64 k-points, 1 k-point for the optics, 70 empty bands, spin-polarised): 99 s on 16 vCPUs (AMD EPYC).", "Together these used 2.0 vCPU-hours."]}}